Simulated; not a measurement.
{"formula": "Ba2RhO4", "space_group": "I4_1/acd", "property": "Bader charges", "method": {"name": "r²SCAN, with Bader's analysis of the density", "program": "our DFT code", "known_error": "In our tests on over 100 crystals, our DFT code's and VASP's mean charges of an element differed by 0.01 e in the median, and by about 0.3 e at most, in perchlorates, where our DFT code's match a calculation with all the electrons."}, "notes": ["Sites are numbered by element in the order of the structure's list, and are given only where an element's atoms differ by 0.05 e or more.", "A Bader charge is not an oxidation state: in a salt it's usually smaller, and in an alloy it also counts how the atoms share the space.", "Our own script averages the atoms' charges, and gives any maximum of the density on a bond between two like atoms of a non-metal or metalloid to those atoms.", "Electrons between the atoms, as in an electride, count as an atom's unless the density has a maximum there.", "The remaining notes are on the crystal's structure and ground state.", "Without a U, r²SCAN can turn an insulating oxide or halide with moments into a metal.", "r²SCAN can give a metal moments that are too large, or that the real one lacks, and can choose the wrong order."], "caution": "The crystal's structure or ground state is in some doubt; see the notes after the results.", "structure": {"origin_choice": 2, "cell": {"a": 5.66, "c": 26.705}, "sites": [["Ba", "16d", 0, 0.25, 0.0527], ["Rh", "8a", 0, 0.25, 0.375], ["O", "16d", 0, 0.25, 0.2983], ["O", "16f", 0.2351, 0.4851, 0.125]], "relaxed_in": "r²SCAN", "starting_structure": "a calculated one from the Alexandria database"}, "values": {"mean_charges_e": {"Ba": 1.55, "Rh": 1.57, "O": -1.17}, "charges_of_unlike_sites_e": {"O1": -1.25, "O2": -1.09}, "mean_basin_volumes_Å3": {"Ba": 22.6, "Rh": 10.7, "O": 12.8}}, "ground_state": {"method": "r²SCAN", "program": "our DFT code", "energy_above_hull_meV_per_atom": 10, "magnetic_order": "ferromagnetic", "kind_of_order_is_decided_in_this_method": false}, "notes_on_the_results": {"notes": ["The remaining notes are on the crystal's structure and ground state.", "The magnetic order is undecided, since the lowest states are too close to rank with confidence.", "The Rh ions lie on a symmetry axis and, by a rough count from the net moment, may have their d level partly filled. Uniform strains that split it led to no clearly lower state, but no run started from a Jahn–Teller distortion that alternates from ion to ion. So r²SCAN could have missed a gap that needs such a distortion, or an order of the orbitals or charges.", "The ground state leaves out spin–orbit coupling, which is strong on Rh, and can change or remove the moments, and with them the order and any gap."]}, "run_times": {"this_property": ["Our DFT code, r²SCAN single point with Bader charges (28 atoms, 200 k-points, spin-polarised): 28 s on 16 vCPUs (AMD EPYC)."]}}